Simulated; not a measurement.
{"formula": "RbPu(SO4)2", "space_group": "P2/c", "property": "altermagnetism and spin splitting", "method": {"name": "r²SCAN+U (U = 1 eV on Pu)", "program": "dft", "known_error": "Its classing of a given order agreed with a second analysis for all 137 antiferromagnets in our tests, so it is as sure as the calculated order and structure."}, "notes": ["In the calculated order, spins are opposed in all of the Pu–Pu pairs at 4.19 Å and in none at 5.28 Å. The real crystal's pattern can be another.", "The values leave out spin–orbit coupling.", "The remaining notes are on the crystal's structure and ground state.", "The moments on plutonium are the spins alone, without the orbital moment, which opposes the spin and is usually as large or larger. The real moments on plutonium, and their order, may be quite different, or they may vanish. With five 5f electrons plutonium's real moment is about 1 μB at most, and with six it is zero, so a larger spin here doesn't mean a larger real moment.", "With spin–orbit coupling a gap in r²SCAN+U is usually too narrow, so it needn't be nearer the real one than the gap without.", "r²SCAN+U can choose the wrong magnetic order, or give one to a crystal that really has none."], "caution": "The crystal's structure or ground state is in some doubt; see the notes after the results.", "values": {"is_altermagnet": false, "largest_spin_moment_within_a_sphere_μB": 4.49}, "structure": {"cell": {"a": 8.911, "b": 5.283, "c": 7.941, "beta": 94.94}, "sites": [["Rb", "2e", 0, 0.1999, 0.25], ["Pu", "2f", 0.5, 0.1268, 0.25], ["S", "4g", 0.2765, 0.305, 0.8441], ["O", "4g", 0.1378, 0.2923, 0.9257], ["O", "4g", 0.274, 0.1348, 0.6945], ["O", "4g", 0.3084, 0.4317, 0.2937], ["O", "4g", 0.4112, 0.211, 0.9568]], "relaxed_in": "r²SCAN+U (U = 1 eV on Pu)", "starting_structure": "a guess, made by putting other elements into another crystal's structure, and relaxing or resizing it with learned potentials"}, "ground_state": {"method": "r²SCAN+U", "program": "dft", "energy_above_hull_meV_per_atom": 0, "magnetic_order": "antiferromagnetic"}, "notes_on_the_results": {"notes": ["It isn't an altermagnet, since a translation takes one spin's atoms to the other's, which makes the two spins' bands the same at every k-point. None of the orders that were searched is one.", "The remaining notes are on the crystal's structure and ground state.", "The ground state's band edges weren't searched for again with spin–orbit coupling, so its gap with that may be too wide."]}}